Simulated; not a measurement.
{"formula": "OsCl4", "space_group": "Cmmm", "property": "effective masses", "method": {"name": "r²SCAN+rVV10 without spin–orbit coupling or phonons, as the bare bands' conductivity masses, averaged over each edge's carriers at 300 K", "program": "The DFT code and BoltzTraP2 26.3.1", "known_error": "We have no test on magnets or on bands as narrow as its electrons', whose masses depend strongly on the functional, and whose real carriers often hop as small polarons."}, "notes": ["A carrier's mass is the harmonic mean over directions.", "The distance to the next band is the least at one k-point, among the states within 0.1 eV of the edge.", "Spin–orbit coupling on its heavy atoms can change the masses markedly.", "The moments are held in their order, which a real crystal may have lost at 300 K. Another order, even of nearly the same energy, can halve or double a heavy mass.", "Values are capped at 50 mₑ. A heavier mass is only rough, and the interpolation's noise can make it far too light.", "The remaining notes are on the crystal's structure and ground state.", "Without a U, the gap in r²SCAN+rVV10 of a compound with moments on an open d shell can be several times too narrow.", "The magnetic orders were compared without spin–orbit coupling, which is strong on Os, and can change which is lowest.", "r²SCAN+rVV10 can choose the wrong magnetic order, or give one to a crystal that really has none."], "caution": "Some of these results are doubtful; see the notes after them.", "structure": {"cell": {"a": 7.949, "b": 8.169, "c": 3.585}, "sites": [["Os", "2a", 0, 0, 0], ["Cl", "4g", 0.2846, 0, 0], ["Cl", "4j", 0, 0.1911, 0.5]], "relaxed_in": "r²SCAN+rVV10", "starting_structure": "a calculated one from the Materials Project"}, "values": {"electron_mass_mₑ": 4.3, "electron_masses_by_direction_mₑ": {"along a": 2.6, "along c": 4.0, "along b": 18}, "electron_density_of_states_mass_mₑ": 4.3, "effective_density_of_conduction_states_at_300_K_per_cm3": 2.2e+20, "distance_to_the_next_conduction_band_of_its_spin_eV": 0.05, "hole_mass_mₑ": 1.8, "hole_masses_by_direction_mₑ": {"along c": 0.66, "along a": 6.8, "along b": "over 50"}, "hole_density_of_states_mass_mₑ": 7.2, "effective_density_of_valence_states_at_300_K_per_cm3": 4.8e+20, "distance_to_the_next_valence_band_of_its_spin_eV": 0.05}, "ground_state": {"method": "r²SCAN+rVV10", "program": "dft", "energy_above_hull_meV_per_atom": 0, "magnetic_order": "antiferromagnetic"}, "notes_on_the_results": {"notes": ["Holes: 0.66 mₑ along c, 6.79 along a and 67 along b, with a harmonic mean of 1.78. Their density-of-states mass, with all bands and valleys, is 7.19 mₑ. At the edge's own wavevector, the next band of its spin lies 0.47 eV lower. Among the states within 0.1 eV of the edge, that vertical distance falls to about 0.05 eV.", "The gap of these bands, 0.91 eV, is well under HSE06's, 1.94, so their edges may be other states than the real ones, or have other shapes.", "The magnetic cell is twice as large as the crystal's primitive cell. That folds the bands, so the next band can be the same one, brought from another wavevector.", "The remaining notes are on the crystal's structure and ground state.", "Learned potentials relaxed some other structures of this formula and put them higher, and DFT didn't calculate them, so one may still be lower.", "By the formula's charges, its Os has four 5d electrons, and in an octahedron spin–orbit coupling usually leaves such an ion with no moment (J = 0). So the real crystal may well have no moments on Os, and no order of them. In our tests K₂OsBr₆ and Ba₂YIrO₆ kept their moments even with the coupling, though both are really non-magnetic (Warzanowski et al., doi:10.1103/PhysRevB.108.125120, 2023; and Hammerath et al., arXiv:1707.06027, 2017)."]}, "run_times": {"this_property": ["r²SCAN+rVV10 single point with band energies, 7 runs (10 atoms, 192 k-points, spin-polarised): from 6 s (bands at 1 k-point) to 18 s (bands at 320 k-points) on 16 vCPUs, summing to 93 s.", "BoltzTraP2, band interpolation and Boltzmann transport (10 atoms, 10 bands, 561 irreducible k-points): 20 s on 4 vCPUs (AMD EPYC).", "Together these used 26 vCPU-minutes."]}}